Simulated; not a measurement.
{"formula": "GaSe2", "space_group": "P-1", "property": "refractive index and optical absorption", "method": {"name": "r²SCAN+rVV10 by independent particles, moved to HSE06's gap, without excitons, local fields, phonons or spin–orbit coupling", "program": "dft", "known_error": "In our tests on 54 crystals with direct gaps over 1.2 eV, it missed the refractive index measured below the gap by 3% on average, while Abbe numbers were about a quarter too high, and absorption near the edge was often only half the measured."}, "notes": ["Local fields would lower the index and the absorption most for light polarised perpendicular to its layers. In our tests on four layered semiconductors, that index less the one within the layers was 0.2 to 0.6 too high, so a large birefringence may be half the real one, and a small one many times too small or of the wrong sign.", "The onsets share the error of HSE06's gap. In our tests on 150 semiconductors to which it gave 1 to 4 eV, HSE06 missed the measured gap by 0.3 eV on average, and was up to about 1 eV too narrow in ionic ones."], "caution": "Some of these results are doubtful; see the notes after them.", "values": {"refractive_index_at_long_wavelengths": 2.64, "electronic_permittivity": 6.98, "refractive_index_at_589_nm": 2.85, "refractive_index_at_589_nm_by_polarisation": {"at 25° from a": 2.54, "at 30° from b": 2.87, "at 54° from c": 3.11}, "birefringence_at_long_wavelengths": 0.371, "birefringence_at_589_nm": 0.571, "abbe_number": null, "onset_of_direct_absorption_at_1_per_μm_eV": 1.53, "onset_above_band_gap_eV": 0.1, "onset_of_direct_absorption_at_10_per_μm_eV": 3.24, "direct_absorption_at_589_nm_per_μm": 1.4, "efficiency_of_an_ideal_solar_cell_0.5_μm_thick_by_direct_absorption_percent": 24.7}, "structure": {"cell": {"a": 3.841, "b": 6.063, "c": 6.974, "alpha": 71.7, "beta": 86.9, "gamma": 84.01}, "sites": [["Ga", "2i", 0.2142, 0.1359, 0.1177], ["Se", "2i", 0.0925, 0.1928, 0.4316], ["Se", "2i", 0.2927, 0.7246, 0.1118]], "relaxed_in": "r²SCAN+rVV10", "starting_structure": "a calculated one from the Alexandria database"}, "ground_state": {"method": "r²SCAN+rVV10", "program": "dft", "energy_above_hull_meV_per_atom": 99, "magnetic_order": "none"}, "notes_on_the_results": {"notes": ["Every transition is moved up by 0.60 eV, which makes the least direct gap 1.49 eV, as in HSE06. The band gap in HSE06 is 1.43 eV, and without phonons nothing is absorbed between the two.", "The transition across r²SCAN+rVV10's least direct gap, at Γ, is weak: its Kane energy 2|p|²/m is 0.33 eV, as a mean over polarisations. The first transition at that point whose mean Kane energy is 1 eV or more lies 1.71 eV higher.", "Some polarisation reaches 1 per μm at 1.49 eV, and at 2.37 eV all of them do, a spread of 0.88 eV. The first polarisation lies at 17° from a and the last at 11° from b, 64° apart.", "Up to 8 eV, the mean ε₂, smoothed by 0.1 eV, has peaks of 0.50 at 1.7 eV, 12 at 5.4 eV and 8.9 at 6.6 eV.", "Light of 589 nm lies above the direct gap, so the index there is the real part of a complex one, which we haven't tested and which can change fast with the wavelength. The mean index rises by 0.2293 from 656 to 486 nm, for an Abbe number of 8.1, which doesn't count, since the crystal absorbs at or near those wavelengths.", "Sunlight (AM1.5G) offers 31.7 mA/cm² above the band gap of 1.43 eV, of which a film 500 nm thick on a mirror, with no reflection at its front, absorbs 23.8 by direct transitions. With only the radiative loss of a perfect absorber with that gap, a film's efficiency would be 24.7%.", "The remaining notes are on the crystal's structure and ground state.", "At its size, the gap in r²SCAN+rVV10 is typically 20 to 40% too narrow, by our tests, and can be under half the real one."]}, "run_times": {"this_property": ["HSE06 single point with band energies (6 atoms, 112 k-points, bands at 3 k-points): 22 s on 16 vCPUs (AMD EPYC).", "r²SCAN+rVV10 single point with independent-particle optics (6 atoms, 225 k-points, 74 bands, k·p interpolation between the k-points): 60 s on 4 vCPUs (AMD EPYC).", "r²SCAN+rVV10 single point with independent-particle optics (6 atoms, 225 k-points, 1 k-point for the optics, 10 empty bands): 31 s on 4 vCPUs (AMD EPYC).", "Together these used 12 vCPU-minutes."]}}